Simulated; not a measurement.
{"formula": "Fe6AlSn", "space_group": "P4/mmm", "property": "optical response and colour of a metal", "method": {"name": "r²SCAN", "program": "dft", "known_error": "In our tests on 21 metals, its reflectance near 633 nm missed the measured one by 4 percentage points in the median, but by 19 to 28 in copper, TiN and AuAl₂, and in an earlier test by 38 in VN."}, "notes": ["The spectrum is that of independent particles, without local fields or spin–orbit coupling. The free electrons' damping isn't calculated, but taken as 0.1 eV. The transitions between bands are smeared by 0.1 eV, and their lifetimes, which would smooth peaks and dips, are left out.", "A reflectance is a flat surface's at normal incidence, and the colour is that of its mirror reflection in daylight. They and ε are means over polarisations. The film is free-standing and has that mean ε, and the sunlight is AM1.5G. The sphere is far smaller than the wavelength, and a value for a range is a mean over photon energy. The dip is the lowest clear local minimum from 390 to 750 nm, and its place is only rough.", "These are the figures of the magnetic order that is given, and can change much with that order. The plasma energy and colour can be far off if the moments are false.", "The lowest plasmon is taken as the first energy at which ε₁ rises through zero with an ε₂ under 2, or under 5 if that zero is sharp. The strongest peak of energy loss can lie far higher. Over 8 eV ε₁ often grazes zero, so the plasmon can be many eV wide, and another zero could have counted. Its energy hasn't been tested against measurement.", "The remaining notes are on the crystal's structure and ground state.", "r²SCAN puts the magnetic metals Cr, Fe and Co too low in energy beside many of their compounds, so one that has been made can seem unstable, most of all where that element is among its competing phases. r²SCAN puts grey tin, the reference for Sn, about 0.1 eV per atom too far below white tin, the metal (against the real difference in Mehl et al., arXiv:2010.07168). So a metal's formation energy can be about 0.1 eV too high for each Sn atom, as our fit to measured intermetallics also finds, with a wide scatter. That changes its energy above the hull only where elemental Sn is a competing phase.", "r²SCAN can give a metal moments that are too large, or that the real one lacks, and can choose the wrong order."], "caution": "The crystal's structure or ground state is in some doubt; see the notes after the results.", "values": {"unscreened_plasma_energy_of_free_electrons_eV": 5.82, "least_unscreened_plasma_energy_over_polarisations_eV": 5.6, "polarisation_of_plasmon_and_onset": "none, as they are those of the mean ε", "lowest_plasmon_eV": 17.9, "interband_onset_eV": null, "reflectance_percent": {"450 nm": 48, "550 nm": 51, "633 nm": 56, "650 nm": 56}, "permittivity_at_633_nm": {"ε1": -4.1, "ε2": 17}, "dip_in_reflectance": {"wavelength_nm": 460, "reflectance_percent": 48}, "interband_ε2": {"0.5 eV": 50, "0.75 eV": 30, "1 eV": 18, "1.25 eV": 19, "1.5 eV": 17, "2 eV": 16, "3 eV": 15, "5 eV": 6.6}, "plasmonic_quality_−ε1/ε2_at_633_nm": 0.25, "colour_CIELAB": {"L*": 77, "a*": 2, "b*": 4, "C*": 4}, "sunlight_absorbed_by_an_opaque_piece_percent": 38, "daylight_through_a_10_nm_film_percent": 29, "width_of_hyperbolic_range_eV": 0.0, "absorption_of_a_small_sphere_in_water_um2_per_um3": {"400 to 700 nm": 18, "700 to 1350 nm": 6.4}, "mean_interband_ε2_from_800_to_2500_nm": 24}, "structure": {"cell": {"a": 3.92, "c": 6.76}, "sites": [["Fe", "1a", 0, 0, 0], ["Fe", "1d", 0.5, 0.5, 0.5], ["Fe", "4i", 0, 0.5, 0.2638], ["Al", "1b", 0, 0, 0.5], ["Sn", "1c", 0.5, 0.5, 0]], "relaxed_in": "r²SCAN", "starting_structure": "a calculated one from the Open Quantum Materials Database"}, "ground_state": {"method": "r²SCAN", "program": "dft", "energy_above_hull_meV_per_atom": 86, "magnetic_order": "ferromagnetic"}, "notes_on_the_results": {"notes": ["The DFT code found the electrons' ground state again for the spectrum, with its own PAW datasets, at the structure that an earlier build had relaxed. The spectrum's ε₁ includes, at each photon energy, the part from the empty bands above those that are summed, and from the atoms' cores where their datasets allow that.", "The free electrons' plasma energy is 5.82 eV (5.9 across c and 5.6 along c). The mean ε₁ first rises through zero at 4.56 eV, but with an ε₂ of 7.1 that is too damped to count as a plasmon. The lowest zero that is sharp, or has little loss, is the plasmon at 17.90 eV.", "The mean ε₂ of the transitions between bands is already over 1 at 0.3 eV, the lowest energy that is looked at, so no onset is given. A clear window, in which it stays under 1 just above the plasmon, is looked for only where the plasmon lies under 5 eV.", "The absorption of a small sphere of it in water has no strong, clear peak between 0.5 and 5 eV, but rises to 65 μm² per μm³ by 5 eV. The sphere's plasmon needs ε₁ near −3.5 and a small ε₂.", "From 5.09 eV to 5.64 eV, ε₁ is negative for one polarisation and positive for another, and that is the widest of several such stretches. But to count as hyperbolic it has to be larger in size than ε₂ in both, and no such range is 0.05 eV wide. Within that stretch it comes nearest at 5.40 eV, where ε is 0.85 + 5.8i across c and −0.49 + 6.7i along c.", "The remaining notes are on the crystal's structure and ground state.", "The crystal's relaxation moved far from the starting structure."]}, "run_times": {"this_property": ["r²SCAN single point with independent-particle optics (8 atoms, 810 k-points, 64 empty bands, k·p interpolation between 405 of the k-points, spin-polarised): 37 s on 16 vCPUs (Intel Xeon)."]}}